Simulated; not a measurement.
{"material": "MgIn on InGaAs₂(001)", "family": "metallic compounds on III–V and II–VI semiconductors", "design": {"semiconductor": "InGaAs2", "face": "(001)", "contact": "MgIn"}, "name": "MgIn on InGaAs₂(001)", "semiconductor": "InGaAs2", "semiconductor_face": "(001)", "contact": "MgIn", "contact_structure": "relaxed from COD 1538230", "contact_space_group": "P4/mmm", "spin": "none, so any magnetic order is left out", "terminating_element": null, "segregated_element": null, "method": "Periodic cells of alternating semiconductor and contact, each with two interfaces and its own orientation of the contact, which takes the strain. The learned potential PET-MAD chose each cell's endings and arrangement. Our DFT code then relaxed all but the semiconductor's middle in r²SCAN (PAW, 480 eV). A barrier joins r²SCAN's Fermi level to the bulk's HSE06 band edges through the electrostatic potential in that middle, with spin–orbit coupling in the valence edge. It and the interface energy are means of the cell's two interfaces. The interface energy is against the bulk semiconductor and the strained contact, whose strain energy is the learned potential's, at the chemical potentials given, which are in the middle of any range that is left free, and against the pure element for any added atoms. That with no reservoir has each cell at the potentials that favour it least, of those that the two crystals allow with the difference between the two mixed elements held as given. A relaxation has settled once its forces are under 0.12 eV/Å and the next step promises under 0.03 eV, or once they are under 0.35 eV/Å and two steps have gained under 0.03 eV.", "check_against_measurements": {"summary": "This method failed its comparison with measurements on such contacts. Against 47 published barriers of cleanly laid contacts on III–V crystals, nearly all pure metals and two on an antimony-covered face, it was 0.30 eV off (root mean square), and 0.19 eV too low on average. The difference between two contacts on one crystal was 0.22 eV off, which is worse than the 0.17 eV of predicting none, though the difference between two semiconductors under one metal did beat that. These compounds, the ordered alloys and interface energies are unchecked. So these values are this method's, and aren't known to be a real contact's.", "properties": {}}, "notes": ["arsenic's chemical potential is against its layers as r²SCAN relaxed them, which lie much further apart than in grey arsenic", "every interface is clean and at 0 K; the search lets the outer 3 to 4 Å of each crystal mix, which for a reactive metal can take up most or all of the contact, as that may be only 11 Å thick", "the search is short and can miss the lowest arrangement, and the barriers have no image lowering or band bending", "the k-mesh is shifted to leave out the zone's centre, so states at a band's very edge aren't sampled; a negative barrier means that the Fermi level lies in the band, and its size is rough", "VASP supplied the band edges' small steps from the k-mesh to the true extrema, and the spin–orbit shift", "the two mixed elements' chemical potentials differ as the energies of formation of InAs and GaAs do, or as nearly as the contact allows", "InGaAs₂ is an ordered crystal, which stands for the alloy with equal parts"], "caution": "Some of these results are doubtful; see the notes after them.", "electron_barrier_eV": -0.53, "hole_barrier_eV": 1.05, "hse06_band_gap_eV": 0.52, "interface_energy_J_per_m2": 0.25, "interface_energy_with_no_reservoir_J_per_m2": 0.42, "values_are": "means over the cells", "cells_without_a_result": 0, "barrier_standard_error_eV": 0.11, "barrier_standard_error_is": "from the difference between a cell's two interfaces", "chemical_potentials_against_the_elements_eV": {"In": -0.14, "Ga": -0.27, "As": -0.59, "Mg": -0.14}, "cells": [{"contact_face": "(001)", "contact_strains_percent": [2.2, 2.2], "area_angstrom2": 86.3, "formula": "As45Ga20In44Mg33", "electron_barrier_eV": -0.59, "hole_barrier_eV": 1.11, "interface_energy_J_per_m2": 0.19, "rough_electron_barriers_at_the_semiconductors_upper_and_lower_faces_from_the_field_in_its_middle_eV": [-0.44, -0.75], "k_mesh": [4, 4, 1], "largest_force_eV_per_angstrom": 0.066, "relaxation_settled": true, "thickest_mixed_layer_angstrom": 2.3, "contact_atoms": 57, "contact_atoms_over_3.6_angstrom_from_the_semiconductors": 39, "structure_from_the_learned_potential": {"lattice_angstrom": [[4.154, 8.308, 0.0], [-8.308, 4.154, 0.0], [5.565, 2.069, 40.278]], "species": ["In", "In", "In", "In", "In", "In", "In", "In", "Mg", "Mg", "Mg", "Mg", "Mg", "Mg", "As", "As", "As", "As", "As", "In", "In", "In", "In", "Mg", "Mg", "In", "As", "As", "As", "As", "As", "Ga", "Ga", "Ga", "Ga", "Ga", "As", "As", "As", "As", "As", "In", "In", "In", "In", "In", "As", "As", "As", "As", "As", "Ga", "Ga", "Ga", "Ga", "Ga", "As", "As", "As", "As", "As", "In", "In", "In", "In", "In", "As", "As", "As", "As", "As", "Ga", "Ga", "Ga", "Ga", "Ga", "As", "As", "As", "As", "As", "In", "In", "In", "In", "In", "As", "As", "As", "As", "As", "Ga", "Ga", "Ga", "Ga", "Mg", "Mg", "Mg", "As", "As", "As", "As", "As", "Ga", "Mg", "Mg", "Mg", "Mg", "Mg", "Mg", "In", "In", "In", "In", "In", "In", "In", "In", "Mg", "Mg", "Mg", "Mg", "Mg", "Mg", "Mg", "Mg", "In", "In", "In", "In", "In", "In", "In", "In", "Mg", "Mg", "Mg", "Mg", "Mg", "Mg", "Mg", "Mg"], "cartesian_positions_angstrom": [[-6.615, 3.888, -15.978], [-3.562, 5.067, -15.932], [0.62, 2.746, -15.871], [-0.46, 6.033, -15.829], [-4.588, 8.045, -15.903], [-1.55, 9.226, -15.886], [-2.511, 1.85, -15.742], [2.71, 6.95, -15.749], [0.238, 8.102, -13.804], [-0.228, 0.653, -13.81], [-4.355, 3.27, -13.748], [-3.696, 9.85, -13.634], [0.042, 4.311, -13.488], [-3.771, 6.601, -13.341], [-5.903, 8.298, -12.315], [-2.271, 4.253, -12.223], [-6.367, 4.135, -12.132], [-1.962, 8.263, -12.061], [2.095, 8.344, -11.878], [-6.094, 6.362, -10.514], [-2.102, 2.418, -10.379], [-2.091, 10.385, -10.396], [2.148, 5.905, -10.401], [0.043, 8.274, -10.403], [-0.002, 0.045, -10.404], [-2.176, 6.112, -10.362], [0.058, 2.153, -8.804], [0.013, 6.173, -8.773], [-4.163, 2.089, -8.715], [-4.142, 10.385, -8.694], [-4.183, 6.231, -8.719], [-4.183, 4.204, -7.292], [-4.133, 8.262, -7.292], [0.001, 0.053, -7.285], [0.01, 4.154, -7.259], [0.022, 8.284, -7.278], [-6.24, 4.157, -5.947], [2.097, 4.161, -5.953], [2.089, 8.313, -5.952], [-2.09, 4.147, -5.966], [-2.06, 8.304, -5.956], [-2.077, 10.385, -4.323], [-6.231, 6.231, -4.323], [2.077, 6.231, -4.323], [-2.077, 2.077, -4.323], [-2.077, 6.231, -4.323], [-4.154, 2.077, -2.726], [-4.154, 6.231, -2.726], [-4.154, 10.385, -2.726], [0.0, 2.077, -2.726], [0.0, 6.231, -2.726], [-4.154, 4.154, -1.363], [-4.154, 8.308, -1.363], [0.0, 0.0, -1.363], [0.0, 4.154, -1.363], [0.0, 8.308, -1.363], [-6.231, 4.154, 0.0], [2.077, 4.154, 0.0], [2.077, 8.308, 0.0], [-2.077, 4.154, 0.0], [-2.077, 8.308, 0.0], [-2.077, 10.385, 1.597], [-6.231, 6.231, 1.597], [2.077, 6.231, 1.597], [-2.077, 2.077, 1.597], [-2.077, 6.231, 1.597], [-4.154, 2.077, 3.195], [-4.154, 6.231, 3.195], [-4.154, 10.385, 3.195], [0.0, 2.077, 3.195], [0.0, 6.231, 3.195], [-4.154, 4.154, 4.557], [-4.154, 8.308, 4.557], [0.0, 0.0, 4.557], [0.0, 4.154, 4.557], [0.0, 8.308, 4.557], [-6.237, 4.162, 5.951], [2.078, 4.164, 5.922], [2.081, 8.299, 5.955], [-2.068, 4.15, 5.954], [-2.084, 8.281, 5.939], [-2.078, 10.364, 7.485], [-6.187, 6.265, 7.501], [-2.077, 2.074, 7.524], [2.084, 6.213, 7.526], [-2.073, 6.218, 7.547], [-0.016, 10.314, 9.106], [0.02, 2.16, 9.182], [-4.134, 10.347, 9.181], [-4.161, 6.225, 9.215], [0.011, 6.223, 9.249], [-8.282, 4.16, 10.435], [-4.306, 4.051, 10.438], [0.155, 8.362, 10.607], [-0.514, 4.172, 10.63], [-3.381, 8.318, 10.784], [-6.129, 6.645, 11.04], [2.224, 5.8, 11.052], [-6.332, 4.172, 11.982], [2.273, 8.291, 11.997], [-2.535, 4.163, 12.055], [-1.387, 8.429, 12.491], [0.811, 4.139, 12.777], [-4.904, 8.325, 13.07], [-4.741, 2.524, 13.454], [-1.405, 2.242, 13.438], [-4.173, 10.967, 13.507], [-2.878, 6.364, 13.489], [0.455, 6.813, 13.604], [-6.257, 5.95, 14.061], [-5.103, 8.211, 15.862], [-2.09, 9.148, 15.918], [-3.134, 1.804, 15.93], [-4.116, 4.825, 15.902], [-7.33, 3.863, 16.012], [-1.125, 5.924, 15.996], [2.092, 7.075, 16.026], [-0.084, 2.836, 16.04], [-2.144, 3.887, 18.1], [-1.099, 0.799, 18.122], [-6.226, 5.987, 17.933], [-5.214, 2.886, 18.055], [-0.054, 8.06, 18.036], [0.996, 4.942, 18.012], [-4.193, 10.159, 18.098], [-3.174, 7.012, 18.01], [-1.088, 5.984, 20.188], [0.0, 2.868, 20.174], [-5.245, 8.04, 20.14], [-4.254, 4.962, 20.187], [-3.196, 1.834, 20.213], [2.04, 7.012, 20.19], [-7.291, 3.934, 20.21], [-2.127, 9.107, 20.149], [-2.167, 3.912, 22.262], [-1.058, 0.818, 22.296], [-6.273, 5.999, 22.412], [-5.282, 2.878, 22.383], [-0.07, 8.084, 22.263], [1.053, 4.941, 22.295], [-4.191, 10.125, 22.364], [-3.231, 7.008, 22.324]]}, "structure_relaxed_in_r2scan": {"lattice_angstrom": [[4.154, 8.308, 0.0], [-8.308, 4.154, 0.0], [5.638, 2.072, 40.399]], "species": ["In", "In", "In", "In", "In", "In", "In", "In", "Mg", "Mg", "Mg", "Mg", "Mg", "Mg", "As", "As", "As", "As", "As", "In", "In", "In", "In", "Mg", "Mg", "In", "As", "As", "As", "As", "As", "Ga", "Ga", "Ga", "Ga", "Ga", "As", "As", "As", "As", "As", "In", "In", "In", "In", "In", "As", "As", "As", "As", "As", "Ga", "Ga", "Ga", "Ga", "Ga", "As", "As", "As", "As", "As", "In", "In", "In", "In", "In", "As", "As", "As", "As", "As", "Ga", "Ga", "Ga", "Ga", "Ga", "As", "As", "As", "As", "As", "In", "In", "In", "In", "In", "As", "As", "As", "As", "As", "Ga", "Ga", "Ga", "Ga", "Mg", "Mg", "Mg", "As", "As", "As", "As", "As", "Ga", "Mg", "Mg", "Mg", "Mg", "Mg", "Mg", "In", "In", "In", "In", "In", "In", "In", "In", "Mg", "Mg", "Mg", "Mg", "Mg", "Mg", "Mg", "Mg", "In", "In", "In", "In", "In", "In", "In", "In", "Mg", "Mg", "Mg", "Mg", "Mg", "Mg", "Mg", "Mg"], "cartesian_positions_angstrom": [[-6.597, 3.884, -16.004], [-3.538, 5.03, -15.962], [0.589, 2.759, -15.881], [-0.441, 6.001, -15.82], [-4.627, 8.027, -15.971], [-1.567, 9.201, -15.929], [-2.518, 1.84, -15.761], [2.656, 6.961, -15.787], [0.243, 8.111, -13.794], [-0.232, 0.597, -13.817], [-4.342, 3.296, -13.726], [-3.721, 9.811, -13.714], [0.054, 4.31, -13.436], [-3.778, 6.617, -13.403], [-5.879, 8.302, -12.288], [-2.269, 4.242, -12.185], [-6.355, 4.153, -12.123], [-1.963, 8.273, -12.063], [2.1, 8.348, -11.857], [-6.087, 6.36, -10.501], [-2.093, 2.402, -10.35], [-2.085, 10.39, -10.398], [2.144, 5.92, -10.392], [0.029, 8.272, -10.412], [0.012, 0.054, -10.41], [-2.18, 6.127, -10.358], [0.069, 2.133, -8.748], [0.004, 6.193, -8.73], [-4.166, 2.087, -8.679], [-4.136, 10.391, -8.669], [-4.18, 6.233, -8.682], [-4.179, 4.198, -7.286], [-4.13, 8.269, -7.288], [0.007, 0.049, -7.283], [0.01, 4.152, -7.259], [0.014, 8.284, -7.277], [-6.235, 4.156, -5.924], [2.096, 4.158, -5.932], [2.086, 8.312, -5.938], [-2.088, 4.152, -5.94], [-2.064, 8.306, -5.93], [-2.077, 10.385, -4.323], [-6.231, 6.231, -4.323], [2.077, 6.231, -4.323], [-2.077, 2.077, -4.323], [-2.077, 6.231, -4.323], [-4.154, 2.077, -2.726], [-4.154, 6.231, -2.726], [-4.154, 10.385, -2.726], [0.0, 2.077, -2.726], [0.0, 6.231, -2.726], [-4.154, 4.154, -1.363], [-4.154, 8.308, -1.363], [0.0, 0.0, -1.363], [0.0, 4.154, -1.363], [0.0, 8.308, -1.363], [-6.231, 4.154, 0.0], [2.077, 4.154, 0.0], [2.077, 8.308, 0.0], [-2.077, 4.154, 0.0], [-2.077, 8.308, 0.0], [-2.077, 10.385, 1.597], [-6.231, 6.231, 1.597], [2.077, 6.231, 1.597], [-2.077, 2.077, 1.597], [-2.077, 6.231, 1.597], [-4.154, 2.077, 3.195], [-4.154, 6.231, 3.195], [-4.154, 10.385, 3.195], [0.0, 2.077, 3.195], [0.0, 6.231, 3.195], [-4.154, 4.154, 4.557], [-4.154, 8.308, 4.557], [0.0, 0.0, 4.557], [0.0, 4.154, 4.557], [0.0, 8.308, 4.557], [-6.234, 4.165, 5.924], [2.081, 4.166, 5.898], [2.082, 8.304, 5.928], [-2.066, 4.159, 5.92], [-2.084, 8.284, 5.907], [-2.069, 10.364, 7.48], [-6.184, 6.266, 7.505], [-2.068, 2.085, 7.518], [2.094, 6.216, 7.524], [-2.068, 6.226, 7.544], [-0.006, 10.324, 9.074], [0.026, 2.167, 9.14], [-4.121, 10.35, 9.14], [-4.151, 6.214, 9.173], [0.024, 6.236, 9.191], [-8.269, 4.168, 10.403], [-4.317, 4.051, 10.433], [0.154, 8.359, 10.572], [-0.476, 4.195, 10.602], [-3.394, 8.313, 10.772], [-6.078, 6.661, 11.081], [2.265, 5.802, 11.1], [-6.33, 4.171, 11.921], [2.273, 8.31, 11.92], [-2.502, 4.178, 11.98], [-1.39, 8.441, 12.414], [0.809, 4.164, 12.741], [-4.9, 8.301, 13.042], [-4.91, 2.492, 13.567], [-1.458, 2.248, 13.412], [-4.256, 10.929, 13.566], [-2.88, 6.357, 13.436], [0.411, 6.811, 13.571], [-6.243, 5.924, 14.044], [-5.159, 8.215, 15.891], [-2.098, 9.143, 15.962], [-3.145, 1.788, 15.925], [-4.128, 4.799, 15.884], [-7.352, 3.859, 16.01], [-1.154, 5.963, 15.978], [2.018, 7.064, 16.011], [-0.099, 2.833, 16.006], [-2.16, 3.899, 18.112], [-1.096, 0.804, 18.146], [-6.261, 5.973, 17.985], [-5.235, 2.872, 18.122], [-0.072, 8.048, 18.084], [0.959, 4.956, 18.052], [-4.205, 10.172, 18.148], [-3.183, 7.006, 18.066], [-1.098, 5.978, 20.201], [0.007, 2.867, 20.203], [-5.245, 8.044, 20.163], [-4.278, 4.952, 20.22], [-3.191, 1.84, 20.278], [2.045, 7.024, 20.234], [-7.311, 3.955, 20.276], [-2.133, 9.097, 20.235], [-2.135, 3.924, 22.274], [-1.035, 0.81, 22.334], [-6.253, 5.999, 22.421], [-5.265, 2.881, 22.399], [-0.037, 8.072, 22.31], [1.078, 4.923, 22.297], [-4.15, 10.12, 22.387], [-3.186, 7.012, 22.338]]}}, {"contact_face": "(001)", "contact_strains_percent": [-3.7, -3.7], "area_angstrom2": 86.3, "formula": "As45Ga20In47Mg37", "electron_barrier_eV": -0.61, "hole_barrier_eV": 1.13, "interface_energy_J_per_m2": 0.22, "k_mesh": [4, 4, 1], "largest_force_eV_per_angstrom": 0.039, "relaxation_settled": true, "thickest_mixed_layer_angstrom": 1.7, "contact_atoms": 64, "contact_atoms_over_3.6_angstrom_from_the_semiconductors": 45, "structure_from_the_learned_potential": {"lattice_angstrom": [[4.154, 8.308, 0.0], [-8.308, 4.154, 0.0], [0.944, 4.069, 41.311]], "species": ["In", "In", "In", "In", "In", "In", "In", "In", "In", "Mg", "Mg", "Mg", "Mg", "Mg", "Mg", "Mg", "Mg", "As", "As", "As", "As", "As", "Mg", "In", "In", "In", "In", "In", "As", "As", "As", "As", "As", "Ga", "Ga", "Ga", "Ga", "Ga", "As", "As", "As", "As", "As", "In", "In", "In", "In", "In", "As", "As", "As", "As", "As", "Ga", "Ga", "Ga", "Ga", "Ga", "As", "As", "As", "As", "As", "In", "In", "In", "In", "In", "As", "As", "As", "As", "As", "Ga", "Ga", "Ga", "Ga", "Ga", "As", "As", "As", "As", "As", "In", "In", "In", "In", "In", "As", "As", "As", "As", "As", "Ga", "Ga", "Ga", "Ga", "Ga", "Mg", "Mg", "Mg", "As", "As", "As", "As", "As", "Mg", "Mg", "Mg", "Mg", "Mg", "Mg", "Mg", "In", "In", "In", "In", "In", "In", "In", "In", "In", "Mg", "Mg", "Mg", "Mg", "Mg", "Mg", "Mg", "Mg", "Mg", "In", "In", "In", "In", "In", "In", "In", "In", "In", "Mg", "Mg", "Mg", "Mg", "Mg", "Mg", "Mg", "Mg", "Mg"], "cartesian_positions_angstrom": [[-2.965, 8.707, -16.159], [-1.782, 4.441, -16.123], [1.038, 3.261, -16.14], [-0.352, 0.485, -16.142], [-5.986, 3.202, -16.034], [-0.266, 7.158, -16.043], [-3.284, 1.747, -15.996], [-4.504, 5.994, -15.931], [2.576, 6.005, -15.832], [-2.301, 6.423, -13.937], [-1.327, 2.158, -13.84], [0.369, 4.899, -13.729], [-4.122, 3.79, -13.737], [-4.38, 8.592, -13.638], [-6.469, 6.098, -13.674], [-4.091, 11.762, -13.51], [0.008, 8.542, -13.483], [-2.009, 4.232, -12.094], [-2.21, 8.414, -12.097], [2.141, 8.325, -12.062], [-6.128, 4.048, -12.032], [-6.192, 8.271, -11.836], [-0.019, 4.158, -10.449], [-2.187, 6.429, -10.371], [-2.178, 1.987, -10.356], [2.19, 6.384, -10.302], [-2.092, 10.364, -10.31], [-6.142, 6.015, -10.268], [-0.013, 6.25, -8.765], [-0.019, 2.079, -8.732], [-0.022, 10.389, -8.711], [-4.12, 10.399, -8.668], [-4.129, 6.224, -8.654], [-4.126, 4.145, -7.296], [-4.163, 8.314, -7.292], [0.012, -0.022, -7.267], [0.005, 4.167, -7.269], [-0.007, 8.349, -7.291], [-6.207, 4.163, -5.948], [2.08, 4.158, -5.943], [2.075, 8.307, -5.954], [-2.067, 4.149, -5.94], [-2.083, 8.303, -5.949], [-2.077, 10.385, -4.323], [-6.231, 6.231, -4.323], [2.077, 6.231, -4.323], [-2.077, 2.077, -4.323], [-2.077, 6.231, -4.323], [-4.154, 2.077, -2.726], [-4.154, 6.231, -2.726], [-4.154, 10.385, -2.726], [0.0, 2.077, -2.726], [0.0, 6.231, -2.726], [-4.154, 4.154, -1.363], [-4.154, 8.308, -1.363], [0.0, 0.0, -1.363], [0.0, 4.154, -1.363], [0.0, 8.308, -1.363], [-6.231, 4.154, 0.0], [2.077, 4.154, 0.0], [2.077, 8.308, 0.0], [-2.077, 4.154, 0.0], [-2.077, 8.308, 0.0], [-2.077, 10.385, 1.597], [-6.231, 6.231, 1.597], [2.077, 6.231, 1.597], [-2.077, 2.077, 1.597], [-2.077, 6.231, 1.597], [-4.154, 2.077, 3.195], [-4.154, 6.231, 3.195], [-4.154, 10.385, 3.195], [0.0, 2.077, 3.195], [0.0, 6.231, 3.195], [-4.154, 4.154, 4.557], [-4.154, 8.308, 4.557], [0.0, 0.0, 4.557], [0.0, 4.154, 4.557], [0.0, 8.308, 4.557], [-6.228, 4.121, 5.951], [2.092, 4.134, 5.949], [2.093, 8.254, 5.951], [-2.089, 4.176, 5.936], [-2.097, 8.348, 5.962], [-2.088, 2.068, 7.442], [-6.212, 6.198, 7.5], [-2.177, 6.261, 7.5], [2.171, 6.178, 7.564], [-2.171, 10.403, 7.592], [-0.03, 6.218, 9.079], [0.019, 10.314, 9.132], [-0.002, 2.09, 9.125], [-4.199, 6.283, 9.292], [-4.166, 10.408, 9.399], [0.784, 8.201, 10.36], [3.239, 8.394, 10.428], [-3.819, 4.083, 10.44], [0.084, 4.197, 10.504], [-4.157, 8.372, 11.017], [-1.935, 6.684, 11.096], [-6.671, 5.749, 11.213], [-1.791, 9.854, 11.234], [-1.877, 4.18, 11.991], [1.945, 4.197, 12.15], [-5.341, 3.826, 12.327], [-0.215, 8.088, 12.712], [-0.551, 0.714, 12.818], [2.18, 6.78, 13.31], [-2.825, 1.958, 13.481], [-2.822, 8.206, 13.937], [-0.666, 5.642, 13.887], [-3.058, 11.545, 13.984], [-3.964, 5.104, 14.136], [1.107, 2.511, 14.162], [-4.96, 7.286, 16.162], [1.984, 7.197, 16.244], [-3.526, 3.036, 16.26], [-0.73, 8.63, 16.317], [-3.526, 9.964, 16.322], [0.549, 4.455, 16.333], [-0.831, 1.657, 16.357], [-2.169, 5.92, 16.388], [-6.288, 4.531, 16.424], [-7.025, 6.556, 18.549], [-4.234, 5.186, 18.508], [-1.498, 3.766, 18.562], [-4.25, 12.066, 18.543], [-1.451, 10.71, 18.539], [1.301, 9.3, 18.56], [-5.637, 9.314, 18.502], [-2.861, 7.953, 18.543], [-0.077, 6.544, 18.552], [0.606, 4.468, 20.789], [-4.938, 7.238, 20.753], [-2.165, 5.845, 20.787], [-0.78, 1.696, 20.811], [-6.319, 4.46, 20.788], [-3.557, 3.085, 20.797], [1.994, 7.225, 20.794], [-3.554, 10.014, 20.806], [-0.788, 8.623, 20.786], [-7.008, 6.571, 23.027], [-4.23, 5.155, 22.999], [-1.477, 3.755, 23.076], [-4.202, 12.126, 23.074], [-1.471, 10.662, 23.053], [1.311, 9.308, 23.017], [-5.619, 9.354, 23.04], [-2.916, 7.925, 23.052], [-0.13, 6.536, 23.011]]}, "structure_relaxed_in_r2scan": {"lattice_angstrom": [[4.154, 8.308, 0.0], [-8.308, 4.154, 0.0], [0.978, 4.089, 41.6]], "species": ["In", "In", "In", "In", "In", "In", "In", "In", "In", "Mg", "Mg", "Mg", "Mg", "Mg", "Mg", "Mg", "Mg", "As", "As", "As", "As", "As", "Mg", "In", "In", "In", "In", "In", "As", "As", "As", "As", "As", "Ga", "Ga", "Ga", "Ga", "Ga", "As", "As", "As", "As", "As", "In", "In", "In", "In", "In", "As", "As", "As", "As", "As", "Ga", "Ga", "Ga", "Ga", "Ga", "As", "As", "As", "As", "As", "In", "In", "In", "In", "In", "As", "As", "As", "As", "As", "Ga", "Ga", "Ga", "Ga", "Ga", "As", "As", "As", "As", "As", "In", "In", "In", "In", "In", "As", "As", "As", "As", "As", "Ga", "Ga", "Ga", "Ga", "Ga", "Mg", "Mg", "Mg", "As", "As", "As", "As", "As", "Mg", "Mg", "Mg", "Mg", "Mg", "Mg", "Mg", "In", "In", "In", "In", "In", "In", "In", "In", "In", "Mg", "Mg", "Mg", "Mg", "Mg", "Mg", "Mg", "Mg", "Mg", "In", "In", "In", "In", "In", "In", "In", "In", "In", "Mg", "Mg", "Mg", "Mg", "Mg", "Mg", "Mg", "Mg", "Mg"], "cartesian_positions_angstrom": [[-3.022, 8.661, -16.228], [-1.85, 4.443, -16.187], [0.989, 3.257, -16.186], [-0.407, 0.473, -16.219], [-6.017, 3.163, -16.114], [-0.301, 7.165, -16.093], [-3.297, 1.711, -16.049], [-4.588, 5.973, -15.973], [2.543, 6.001, -15.861], [-2.35, 6.449, -13.972], [-1.336, 2.154, -13.86], [0.336, 4.904, -13.74], [-4.144, 3.781, -13.76], [-4.35, 8.71, -13.598], [-6.475, 6.159, -13.653], [-4.066, 11.817, -13.542], [0.017, 8.518, -13.474], [-2.007, 4.268, -12.153], [-2.192, 8.405, -12.083], [2.159, 8.336, -12.053], [-6.116, 4.083, -12.023], [-6.2, 8.293, -11.82], [-0.051, 4.163, -10.471], [-2.191, 6.41, -10.375], [-2.199, 2.029, -10.373], [2.199, 6.397, -10.29], [-2.098, 10.374, -10.323], [-6.144, 6.045, -10.266], [-0.01, 6.242, -8.73], [-0.029, 2.073, -8.71], [-0.032, 10.383, -8.682], [-4.112, 10.402, -8.633], [-4.133, 6.227, -8.624], [-4.125, 4.137, -7.291], [-4.167, 8.315, -7.283], [0.019, -0.011, -7.258], [0.007, 4.163, -7.277], [-0.006, 8.338, -7.284], [-6.2, 4.162, -5.924], [2.074, 4.157, -5.925], [2.076, 8.308, -5.932], [-2.065, 4.15, -5.924], [-2.086, 8.302, -5.927], [-2.077, 10.385, -4.323], [-6.231, 6.231, -4.323], [2.077, 6.231, -4.323], [-2.077, 2.077, -4.323], [-2.077, 6.231, -4.323], [-4.154, 2.077, -2.726], [-4.154, 6.231, -2.726], [-4.154, 10.385, -2.726], [0.0, 2.077, -2.726], [0.0, 6.231, -2.726], [-4.154, 4.154, -1.363], [-4.154, 8.308, -1.363], [0.0, 0.0, -1.363], [0.0, 4.154, -1.363], [0.0, 8.308, -1.363], [-6.231, 4.154, 0.0], [2.077, 4.154, 0.0], [2.077, 8.308, 0.0], [-2.077, 4.154, 0.0], [-2.077, 8.308, 0.0], [-2.077, 10.385, 1.597], [-6.231, 6.231, 1.597], [2.077, 6.231, 1.597], [-2.077, 2.077, 1.597], [-2.077, 6.231, 1.597], [-4.154, 2.077, 3.195], [-4.154, 6.231, 3.195], [-4.154, 10.385, 3.195], [0.0, 2.077, 3.195], [0.0, 6.231, 3.195], [-4.154, 4.154, 4.557], [-4.154, 8.308, 4.557], [0.0, 0.0, 4.557], [0.0, 4.154, 4.557], [0.0, 8.308, 4.557], [-6.232, 4.108, 5.906], [2.09, 4.13, 5.912], [2.095, 8.254, 5.919], [-2.086, 4.177, 5.901], [-2.091, 8.354, 5.933], [-2.078, 2.07, 7.43], [-6.187, 6.176, 7.475], [-2.151, 6.261, 7.487], [2.197, 6.171, 7.548], [-2.16, 10.409, 7.602], [-0.004, 6.231, 9.027], [0.034, 10.312, 9.098], [0.022, 2.111, 9.059], [-4.172, 6.256, 9.207], [-4.16, 10.416, 9.36], [0.812, 8.214, 10.336], [3.274, 8.413, 10.372], [-3.765, 4.093, 10.37], [0.168, 4.211, 10.442], [-4.062, 8.34, 10.945], [-1.892, 6.696, 11.112], [-6.713, 5.73, 11.247], [-1.759, 9.816, 11.357], [-1.801, 4.162, 11.879], [2.025, 4.173, 12.072], [-5.265, 3.841, 12.258], [-0.134, 8.088, 12.692], [-0.565, 0.722, 12.771], [2.219, 6.727, 13.328], [-2.824, 2.044, 13.423], [-2.941, 8.241, 13.875], [-0.765, 5.683, 13.849], [-3.054, 11.464, 13.834], [-4.043, 5.223, 14.082], [1.056, 2.545, 14.112], [-5.013, 7.305, 16.178], [1.961, 7.218, 16.278], [-3.555, 3.074, 16.212], [-0.782, 8.649, 16.287], [-3.576, 9.999, 16.313], [0.507, 4.488, 16.275], [-0.863, 1.673, 16.335], [-2.212, 5.928, 16.38], [-6.345, 4.502, 16.343], [-7.057, 6.547, 18.548], [-4.276, 5.174, 18.526], [-1.517, 3.769, 18.57], [-4.282, 12.066, 18.583], [-1.469, 10.716, 18.549], [1.269, 9.316, 18.568], [-5.673, 9.322, 18.542], [-2.868, 7.968, 18.582], [-0.089, 6.557, 18.572], [0.613, 4.474, 20.876], [-4.956, 7.218, 20.829], [-2.171, 5.848, 20.879], [-0.79, 1.711, 20.907], [-6.332, 4.462, 20.883], [-3.572, 3.09, 20.892], [1.964, 7.258, 20.938], [-3.582, 10.007, 20.908], [-0.802, 8.623, 20.9], [-6.998, 6.562, 23.201], [-4.253, 5.133, 23.171], [-1.475, 3.756, 23.241], [-4.231, 12.128, 23.25], [-1.509, 10.67, 23.201], [1.292, 9.327, 23.197], [-5.637, 9.336, 23.197], [-2.936, 7.903, 23.225], [-0.138, 6.542, 23.176]]}}, {"contact_face": "(100)", "contact_strains_percent": [-3.1, -5.3], "area_angstrom2": 103.5, "formula": "As54Ga24In56Mg41", "electron_barrier_eV": -0.47, "hole_barrier_eV": 0.99, "interface_energy_J_per_m2": 0.24, "rough_electron_barriers_at_the_semiconductors_upper_and_lower_faces_from_the_field_in_its_middle_eV": [-0.07, -0.87], "k_mesh": [4, 2, 1], "largest_force_eV_per_angstrom": 0.05, "relaxation_settled": true, "thickest_mixed_layer_angstrom": 2.0, "contact_atoms": 73, "contact_atoms_over_3.6_angstrom_from_the_semiconductors": 50, "structure_from_the_learned_potential": {"lattice_angstrom": [[8.308, 0.0, 0.0], [0.0, 12.462, 0.0], [-2.123, 1.593, 40.873]], "species": ["In", "In", "In", "In", "In", "In", "In", "In", "Mg", "Mg", "Mg", "Mg", "Mg", "Mg", "Mg", "Mg", "As", "As", "As", "As", "As", "As", "In", "In", "In", "In", "Mg", "Mg", "In", "In", "As", "As", "As", "As", "As", "As", "Ga", "Ga", "Ga", "Ga", "Ga", "Ga", "As", "As", "As", "As", "As", "As", "In", "In", "In", "In", "In", "In", "As", "As", "As", "As", "As", "As", "Ga", "Ga", "Ga", "Ga", "Ga", "Ga", "As", "As", "As", "As", "As", "As", "In", "In", "In", "In", "In", "In", "As", "As", "As", "As", "As", "As", "Ga", "Ga", "Ga", "Ga", "Ga", "Ga", "As", "As", "As", "As", "As", "As", "In", "In", "In", "In", "In", "In", "As", "As", "As", "As", "As", "As", "Ga", "Ga", "Ga", "Ga", "Ga", "Ga", "Mg", "As", "As", "As", "As", "As", "As", "Mg", "Mg", "Mg", "Mg", "Mg", "Mg", "In", "In", "In", "In", "In", "In", "In", "In", "Mg", "Mg", "Mg", "Mg", "Mg", "Mg", "Mg", "Mg", "In", "In", "In", "In", "In", "In", "In", "In", "Mg", "Mg", "Mg", "Mg", "Mg", "Mg", "Mg", "Mg", "In", "In", "In", "In", "In", "In", "In", "In", "Mg", "Mg", "Mg", "Mg", "Mg", "Mg", "Mg", "Mg"], "cartesian_positions_angstrom": [[2.098, 3.592, -15.542], [6.251, 3.593, -15.543], [2.099, 0.596, -15.549], [6.252, 0.595, -15.549], [6.248, 9.905, -15.383], [6.247, 6.739, -15.377], [2.094, 9.905, -15.383], [2.094, 6.739, -15.376], [8.321, 11.501, -13.776], [4.167, 11.501, -13.776], [4.167, 5.151, -13.763], [8.321, 5.151, -13.763], [8.319, 8.327, -13.738], [4.164, 8.327, -13.738], [8.324, 2.092, -13.332], [4.17, 2.092, -13.332], [2.088, 4.005, -12.292], [6.242, 4.005, -12.292], [6.238, 0.161, -12.289], [2.084, 0.161, -12.289], [2.077, 8.315, -11.85], [6.231, 8.314, -11.85], [2.077, 10.744, -10.408], [2.08, 5.884, -10.407], [6.231, 10.745, -10.409], [6.235, 5.884, -10.407], [8.31, 8.313, -10.32], [4.156, 8.313, -10.32], [6.242, 2.084, -10.386], [2.088, 2.085, -10.386], [4.155, 10.461, -8.726], [8.313, 6.163, -8.723], [4.159, 6.163, -8.723], [8.31, 10.461, -8.725], [8.318, 2.081, -8.771], [4.164, 2.081, -8.771], [0.004, 0.081, -7.284], [8.312, 4.082, -7.285], [8.315, 8.314, -7.283], [4.158, 12.543, -7.284], [4.158, 4.082, -7.285], [4.161, 8.314, -7.283], [6.235, 0.002, -5.95], [6.236, 4.152, -5.95], [6.238, 8.309, -5.956], [2.081, 12.464, -5.95], [2.082, 4.152, -5.95], [2.083, 8.309, -5.956], [6.231, 10.385, -4.323], [6.231, 2.077, -4.323], [6.231, 6.231, -4.323], [2.077, 10.385, -4.323], [2.077, 2.077, -4.323], [2.077, 6.231, -4.323], [0.0, 10.385, -2.726], [8.308, 2.077, -2.726], [8.308, 6.231, -2.726], [4.154, 10.385, -2.726], [4.154, 2.077, -2.726], [4.154, 6.231, -2.726], [0.0, 0.0, -1.363], [8.308, 4.154, -1.363], [8.308, 8.308, -1.363], [4.154, 12.462, -1.363], [4.154, 4.154, -1.363], [4.154, 8.308, -1.363], [6.231, 0.0, 0.0], [6.231, 4.154, 0.0], [6.231, 8.308, 0.0], [2.077, 12.462, 0.0], [2.077, 4.154, 0.0], [2.077, 8.308, 0.0], [6.231, 10.385, 1.597], [6.231, 2.077, 1.597], [6.231, 6.231, 1.597], [2.077, 10.385, 1.597], [2.077, 2.077, 1.597], [2.077, 6.231, 1.597], [0.0, 10.385, 3.195], [8.308, 2.077, 3.195], [8.308, 6.231, 3.195], [4.154, 10.385, 3.195], [4.154, 2.077, 3.195], [4.154, 6.231, 3.195], [0.0, 0.0, 4.557], [8.308, 4.154, 4.557], [8.308, 8.308, 4.557], [4.154, 12.462, 4.557], [4.154, 4.154, 4.557], [4.154, 8.308, 4.557], [6.232, 0.045, 5.937], [6.232, 4.074, 5.905], [6.232, 8.251, 5.932], [2.078, 12.533, 5.938], [2.077, 4.149, 5.952], [2.077, 8.3, 5.912], [2.075, 10.409, 7.432], [6.228, 10.387, 7.434], [6.229, 6.118, 7.489], [2.075, 6.248, 7.534], [6.229, 2.077, 7.627], [2.075, 2.111, 7.625], [8.291, 6.202, 9.109], [4.168, 6.202, 9.109], [8.308, 10.4, 9.123], [4.151, 10.399, 9.124], [4.154, 2.108, 9.243], [8.305, 2.109, 9.243], [7.49, 8.253, 10.228], [4.97, 8.253, 10.227], [8.259, 0.014, 10.589], [4.203, 0.014, 10.591], [4.159, 4.217, 10.625], [8.304, 4.217, 10.627], [2.075, 9.709, 10.857], [2.077, 12.209, 11.957], [2.079, 4.264, 12.013], [6.232, 4.384, 12.018], [6.232, 12.368, 12.018], [0.108, 8.445, 12.579], [4.045, 8.448, 12.578], [2.079, 6.617, 13.137], [6.227, 6.728, 13.157], [6.227, 10.061, 13.207], [2.059, 2.011, 13.321], [6.214, 2.156, 13.326], [2.068, 10.227, 13.796], [8.292, 5.211, 15.332], [4.132, 5.21, 15.336], [8.252, 8.341, 15.45], [4.171, 8.339, 15.452], [8.18, 11.501, 15.469], [4.246, 11.503, 15.472], [4.137, 2.115, 15.456], [-0.022, 2.115, 15.456], [6.213, 9.888, 17.129], [2.057, 9.903, 17.067], [6.214, 0.59, 17.099], [2.057, 0.551, 16.994], [6.212, 3.697, 16.996], [2.057, 3.692, 17.002], [6.212, 6.784, 17.05], [2.055, 6.8, 17.034], [8.295, 8.358, 18.817], [4.12, 8.358, 18.815], [8.304, 11.46, 18.735], [4.116, 11.46, 18.734], [8.302, 2.13, 18.682], [4.118, 2.13, 18.681], [8.29, 5.252, 18.695], [4.127, 5.253, 18.694], [6.208, 9.941, 20.47], [2.055, 9.94, 20.479], [6.21, 0.565, 20.388], [2.057, 0.567, 20.391], [6.209, 3.679, 20.349], [2.056, 3.681, 20.359], [6.207, 6.8, 20.423], [2.055, 6.798, 20.43], [8.281, 8.361, 22.115], [4.13, 8.361, 22.117], [8.282, 11.483, 22.15], [4.131, 11.483, 22.152], [8.282, 2.122, 22.054], [4.132, 2.122, 22.054], [8.281, 5.241, 22.049], [4.131, 5.241, 22.05], [6.207, 9.916, 23.797], [2.051, 9.916, 23.795], [6.207, 0.585, 23.75], [2.053, 0.585, 23.748], [6.208, 3.691, 23.67], [2.054, 3.691, 23.668], [6.207, 6.798, 23.741], [2.051, 6.798, 23.74]]}, "structure_relaxed_in_r2scan": {"lattice_angstrom": [[8.308, 0.0, 0.0], [0.0, 12.462, 0.0], [-2.116, 1.589, 40.917]], "species": ["In", "In", "In", "In", "In", "In", "In", "In", "Mg", "Mg", "Mg", "Mg", "Mg", "Mg", "Mg", "Mg", "As", "As", "As", "As", "As", "As", "In", "In", "In", "In", "Mg", "Mg", "In", "In", "As", "As", "As", "As", "As", "As", "Ga", "Ga", "Ga", "Ga", "Ga", "Ga", "As", "As", "As", "As", "As", "As", "In", "In", "In", "In", "In", "In", "As", "As", "As", "As", "As", "As", "Ga", "Ga", "Ga", "Ga", "Ga", "Ga", "As", "As", "As", "As", "As", "As", "In", "In", "In", "In", "In", "In", "As", "As", "As", "As", "As", "As", "Ga", "Ga", "Ga", "Ga", "Ga", "Ga", "As", "As", "As", "As", "As", "As", "In", "In", "In", "In", "In", "In", "As", "As", "As", "As", "As", "As", "Ga", "Ga", "Ga", "Ga", "Ga", "Ga", "Mg", "As", "As", "As", "As", "As", "As", "Mg", "Mg", "Mg", "Mg", "Mg", "Mg", "In", "In", "In", "In", "In", "In", "In", "In", "Mg", "Mg", "Mg", "Mg", "Mg", "Mg", "Mg", "Mg", "In", "In", "In", "In", "In", "In", "In", "In", "Mg", "Mg", "Mg", "Mg", "Mg", "Mg", "Mg", "Mg", "In", "In", "In", "In", "In", "In", "In", "In", "Mg", "Mg", "Mg", "Mg", "Mg", "Mg", "Mg", "Mg"], "cartesian_positions_angstrom": [[2.094, 3.587, -15.598], [6.247, 3.587, -15.598], [2.092, 0.588, -15.594], [6.248, 0.588, -15.594], [6.245, 9.91, -15.426], [6.245, 6.748, -15.451], [2.09, 9.91, -15.426], [2.092, 6.748, -15.451], [8.319, 11.507, -13.763], [4.165, 11.504, -13.762], [4.166, 5.134, -13.781], [8.32, 5.129, -13.787], [8.317, 8.337, -13.747], [4.163, 8.336, -13.743], [8.322, 2.091, -13.436], [4.169, 2.093, -13.444], [2.086, 4.055, -12.29], [6.24, 4.054, -12.29], [6.239, 0.13, -12.276], [2.087, 0.13, -12.276], [2.08, 8.303, -11.839], [6.234, 8.303, -11.839], [2.078, 10.727, -10.388], [2.079, 5.889, -10.365], [6.234, 10.727, -10.388], [6.234, 5.888, -10.366], [8.311, 8.302, -10.32], [4.157, 8.302, -10.321], [6.237, 2.093, -10.443], [2.082, 2.093, -10.443], [4.155, 10.435, -8.678], [8.31, 6.189, -8.655], [4.156, 6.188, -8.656], [8.31, 10.434, -8.676], [8.313, 2.082, -8.784], [4.159, 2.083, -8.785], [0.003, 0.084, -7.306], [8.311, 4.073, -7.3], [8.311, 8.314, -7.256], [4.157, 12.547, -7.306], [4.157, 4.074, -7.3], [4.157, 8.314, -7.257], [6.233, 0.008, -5.941], [6.234, 4.146, -5.937], [6.234, 8.311, -5.918], [2.08, 12.47, -5.941], [2.08, 4.146, -5.937], [2.08, 8.311, -5.917], [6.231, 10.385, -4.323], [6.231, 2.077, -4.323], [6.231, 6.231, -4.323], [2.077, 10.385, -4.323], [2.077, 2.077, -4.323], [2.077, 6.231, -4.323], [0.0, 10.385, -2.726], [8.308, 2.077, -2.726], [8.308, 6.231, -2.726], [4.154, 10.385, -2.726], [4.154, 2.077, -2.726], [4.154, 6.231, -2.726], [0.0, 0.0, -1.363], [8.308, 4.154, -1.363], [8.308, 8.308, -1.363], [4.154, 12.462, -1.363], [4.154, 4.154, -1.363], [4.154, 8.308, -1.363], [6.231, 0.0, 0.0], [6.231, 4.154, 0.0], [6.231, 8.308, 0.0], [2.077, 12.462, 0.0], [2.077, 4.154, 0.0], [2.077, 8.308, 0.0], [6.231, 10.385, 1.597], [6.231, 2.077, 1.597], [6.231, 6.231, 1.597], [2.077, 10.385, 1.597], [2.077, 2.077, 1.597], [2.077, 6.231, 1.597], [0.0, 10.385, 3.195], [8.308, 2.077, 3.195], [8.308, 6.231, 3.195], [4.154, 10.385, 3.195], [4.154, 2.077, 3.195], [4.154, 6.231, 3.195], [0.0, 0.0, 4.557], [8.308, 4.154, 4.557], [8.308, 8.308, 4.557], [4.154, 12.462, 4.557], [4.154, 4.154, 4.557], [4.154, 8.308, 4.557], [6.231, 0.053, 5.915], [6.231, 4.072, 5.893], [6.231, 8.256, 5.916], [2.077, 12.531, 5.926], [2.077, 4.149, 5.935], [2.077, 8.3, 5.891], [2.076, 10.403, 7.436], [6.23, 10.397, 7.425], [6.23, 6.119, 7.487], [2.076, 6.253, 7.528], [6.23, 2.074, 7.634], [2.076, 2.112, 7.626], [8.294, 6.213, 9.085], [4.165, 6.214, 9.085], [8.302, 10.406, 9.083], [4.158, 10.405, 9.083], [4.152, 2.109, 9.229], [8.308, 2.11, 9.228], [7.496, 8.274, 10.23], [4.967, 8.273, 10.23], [8.255, 0.001, 10.578], [4.206, 0.0, 10.579], [4.161, 4.233, 10.614], [8.299, 4.233, 10.615], [2.078, 9.693, 10.896], [2.075, 12.207, 11.919], [2.076, 4.28, 11.974], [6.229, 4.394, 11.987], [6.23, 12.355, 11.99], [0.093, 8.444, 12.567], [4.066, 8.447, 12.568], [2.08, 6.632, 13.124], [6.228, 6.713, 13.212], [6.231, 10.065, 13.243], [2.065, 2.023, 13.299], [6.219, 2.154, 13.303], [2.063, 10.245, 13.82], [8.297, 5.194, 15.379], [4.132, 5.194, 15.38], [8.282, 8.343, 15.514], [4.144, 8.344, 15.514], [8.186, 11.517, 15.518], [4.241, 11.517, 15.52], [4.14, 2.115, 15.441], [-0.016, 2.115, 15.441], [6.212, 9.889, 17.138], [2.057, 9.915, 17.098], [6.214, 0.587, 17.148], [2.059, 0.551, 17.055], [6.214, 3.688, 17.055], [2.06, 3.682, 17.064], [6.212, 6.783, 17.068], [2.058, 6.787, 17.074], [8.295, 8.36, 18.847], [4.124, 8.36, 18.848], [8.3, 11.442, 18.777], [4.123, 11.442, 18.777], [8.302, 2.127, 18.709], [4.125, 2.127, 18.708], [8.286, 5.262, 18.726], [4.137, 5.262, 18.726], [6.209, 9.931, 20.472], [2.055, 9.93, 20.483], [6.211, 0.555, 20.406], [2.057, 0.558, 20.403], [6.211, 3.677, 20.371], [2.058, 3.68, 20.376], [6.21, 6.807, 20.438], [2.056, 6.802, 20.444], [8.282, 8.366, 22.111], [4.135, 8.366, 22.112], [8.285, 11.484, 22.118], [4.133, 11.484, 22.12], [8.287, 2.114, 22.04], [4.134, 2.115, 22.041], [8.287, 5.247, 22.044], [4.132, 5.247, 22.045], [6.208, 9.93, 23.777], [2.053, 9.93, 23.778], [6.209, 0.566, 23.74], [2.054, 0.567, 23.737], [6.21, 3.68, 23.649], [2.055, 3.68, 23.651], [6.209, 6.794, 23.734], [2.054, 6.794, 23.734]]}}, {"contact_face": "(101)", "contact_strains_percent": [3.6, -4.7], "area_angstrom2": 103.5, "formula": "As54Ga23In54Mg37", "electron_barrier_eV": -0.45, "hole_barrier_eV": 0.97, "interface_energy_J_per_m2": 0.34, "rough_electron_barriers_at_the_semiconductors_upper_and_lower_faces_from_the_field_in_its_middle_eV": [-0.51, -0.38], "k_mesh": [4, 2, 1], "largest_force_eV_per_angstrom": 0.059, "relaxation_settled": true, "thickest_mixed_layer_angstrom": 6.5, "contact_atoms": 67, "contact_atoms_over_3.6_angstrom_from_the_semiconductors": 33, "structure_from_the_learned_potential": {"lattice_angstrom": [[4.154, 8.308, 0.0], [-8.308, 8.308, 0.0], [0.194, -6.889, 40.229]], "species": ["In", "Mg", "Mg", "In", "In", "Mg", "In", "In", "Mg", "In", "Mg", "Mg", "As", "As", "In", "In", "Mg", "Mg", "Mg", "Mg", "As", "As", "As", "As", "In", "In", "Mg", "In", "Mg", "Mg", "In", "In", "In", "As", "As", "As", "As", "As", "As", "Ga", "Ga", "Ga", "Ga", "Ga", "Ga", "As", "As", "As", "As", "As", "As", "In", "In", "In", "In", "In", "In", "As", "As", "As", "As", "As", "As", "Ga", "Ga", "Ga", "Ga", "Ga", "Ga", "As", "As", "As", "As", "As", "As", "In", "In", "In", "In", "In", "In", "As", "As", "As", "As", "As", "As", "Ga", "Ga", "Ga", "Ga", "Ga", "Ga", "As", "As", "As", "As", "As", "As", "In", "In", "In", "In", "In", "In", "As", "As", "As", "As", "As", "As", "Mg", "Ga", "Ga", "Ga", "Ga", "Mg", "Mg", "Mg", "As", "Mg", "Mg", "As", "As", "As", "As", "Mg", "In", "Mg", "In", "Ga", "Mg", "In", "Mg", "In", "In", "In", "In", "Mg", "Mg", "In", "In", "As", "In", "In", "In", "In", "In", "In", "In", "Mg", "Mg", "Mg", "Mg", "Mg", "Mg", "In", "In", "In", "In", "In", "In", "Mg", "Mg", "Mg", "Mg", "Mg", "Mg"], "cartesian_positions_angstrom": [[-0.285, 7.546, -16.202], [1.137, 4.814, -16.104], [-0.93, 13.024, -16.428], [-5.274, 10.236, -16.409], [-4.079, 13.06, -16.63], [-0.006, 1.801, -16.305], [-2.745, 15.712, -16.293], [1.116, 10.181, -16.156], [-3.899, 7.469, -16.448], [-1.942, 4.802, -16.134], [-2.164, 10.048, -16.245], [2.651, 7.994, -14.431], [2.925, 5.394, -14.309], [-1.389, 11.612, -14.279], [-2.296, 7.4, -14.076], [-0.581, 3.432, -13.769], [-6.607, 9.358, -13.849], [-4.564, 5.551, -13.304], [0.216, 10.179, -12.85], [-3.936, 11.475, -13.851], [-2.504, 4.242, -11.973], [-6.021, 7.472, -12.12], [2.102, 8.452, -11.827], [-2.037, 8.783, -11.705], [-6.338, 11.995, -12.264], [2.039, 5.839, -10.425], [-4.646, 9.505, -11.245], [-1.955, 2.411, -10.099], [0.066, 8.366, -10.24], [-7.993, 8.324, -10.645], [-2.23, 6.327, -10.285], [-2.061, 13.874, -10.197], [-2.086, 11.023, -9.97], [0.327, 2.088, -8.865], [-0.03, 6.215, -8.709], [-4.351, 10.404, -8.769], [-4.222, 6.263, -8.612], [0.062, 10.409, -8.522], [-4.218, 14.582, -8.746], [0.044, 12.559, -7.184], [-4.185, 8.409, -7.324], [-4.203, 12.449, -7.354], [-0.006, 0.106, -7.339], [0.057, 4.071, -7.328], [-0.006, 8.271, -7.162], [-2.106, 12.463, -5.95], [-6.253, 8.315, -5.942], [2.086, 4.165, -5.935], [2.11, 8.307, -5.923], [-2.006, 4.143, -5.929], [-2.123, 8.305, -5.921], [-2.077, 10.385, -4.323], [-2.077, 14.54, -4.323], [-6.231, 10.385, -4.323], [2.077, 6.231, -4.323], [2.077, 10.385, -4.323], [-2.077, 6.231, -4.323], [0.0, 10.385, -2.726], [-4.154, 6.231, -2.726], [-4.154, 10.385, -2.726], [-4.154, 14.54, -2.726], [0.0, 2.077, -2.726], [0.0, 6.231, -2.726], [0.0, 12.462, -1.363], [-4.154, 8.308, -1.363], [-4.154, 12.462, -1.363], [0.0, 0.0, -1.363], [0.0, 4.154, -1.363], [0.0, 8.308, -1.363], [-2.077, 12.462, 0.0], [-6.231, 8.308, 0.0], [2.077, 4.154, 0.0], [2.077, 8.308, 0.0], [-2.077, 4.154, 0.0], [-2.077, 8.308, 0.0], [-2.077, 10.385, 1.597], [-2.077, 14.54, 1.597], [-6.231, 10.385, 1.597], [2.077, 6.231, 1.597], [2.077, 10.385, 1.597], [-2.077, 6.231, 1.597], [0.0, 10.385, 3.195], [-4.154, 6.231, 3.195], [-4.154, 10.385, 3.195], [-4.154, 14.54, 3.195], [0.0, 2.077, 3.195], [0.0, 6.231, 3.195], [0.0, 12.462, 4.557], [-4.154, 8.308, 4.557], [-4.154, 12.462, 4.557], [0.0, 0.0, 4.557], [0.0, 4.154, 4.557], [0.0, 8.308, 4.557], [-2.07, 12.557, 5.915], [-6.233, 8.416, 5.946], [2.067, 4.144, 5.976], [2.073, 8.271, 5.952], [-2.071, 4.03, 5.927], [-2.074, 8.241, 5.939], [-2.068, 10.435, 7.36], [-2.116, 6.072, 7.482], [-6.154, 6.353, 7.49], [-2.071, 1.987, 7.587], [2.003, 6.216, 7.567], [-6.195, 10.437, 7.646], [-0.063, 10.274, 9.114], [-4.138, 6.379, 9.183], [-4.018, 10.409, 9.185], [-4.083, 14.527, 9.179], [-0.127, 6.248, 9.306], [-0.013, 1.988, 9.263], [-2.094, 8.391, 9.689], [-0.485, 12.465, 10.203], [-3.116, 12.456, 10.359], [-0.386, 4.069, 10.532], [-8.173, 8.231, 10.664], [2.265, 5.557, 10.861], [0.615, 9.86, 11.662], [-4.546, 9.824, 11.722], [-2.628, 4.298, 11.872], [-3.93, 6.673, 11.938], [-0.363, 6.676, 12.156], [2.238, 7.85, 12.219], [-6.314, 7.944, 12.326], [-2.067, 8.743, 12.301], [-4.431, 12.328, 12.632], [-1.792, 11.467, 12.972], [0.873, 4.036, 12.968], [-4.082, 14.824, 13.613], [0.588, 1.436, 13.942], [0.921, 11.362, 14.068], [1.669, 8.717, 14.715], [-2.915, 8.597, 14.929], [-4.09, 11.66, 15.295], [-1.157, 11.326, 15.987], [-0.162, 5.682, 15.229], [-3.375, 5.608, 15.577], [-2.405, 14.236, 16.118], [-5.442, 8.8, 16.24], [-1.567, 3.151, 16.272], [2.725, 6.007, 16.344], [1.498, 3.24, 16.436], [-0.556, 8.408, 16.211], [-0.086, 0.369, 16.544], [-0.166, 4.168, 18.897], [1.348, 6.852, 18.939], [-3.793, 9.73, 18.659], [2.453, 9.738, 18.871], [-2.295, 12.36, 18.655], [-4.776, 6.808, 18.505], [-1.693, 6.75, 18.106], [-0.602, 9.656, 18.605], [-5.33, 12.441, 18.909], [-3.345, 4.138, 18.65], [-3.805, 15.127, 18.939], [-6.859, 9.713, 18.971], [-1.984, 5.051, 21.291], [-0.625, 7.826, 21.11], [-5.345, 10.6, 21.438], [0.731, 10.679, 21.31], [-4.08, 13.473, 21.531], [-6.756, 7.941, 21.542], [-3.673, 7.884, 21.131], [-2.308, 10.612, 21.284], [1.209, 5.084, 21.503], [-5.207, 5.168, 21.154], [2.552, 7.943, 21.502], [-0.221, 2.387, 21.464]]}, "structure_relaxed_in_r2scan": {"lattice_angstrom": [[4.154, 8.308, 0.0], [-8.308, 8.308, 0.0], [0.155, -6.865, 40.398]], "species": ["In", "Mg", "Mg", "In", "In", "Mg", "In", "In", "Mg", "In", "Mg", "Mg", "As", "As", "In", "In", "Mg", "Mg", "Mg", "Mg", "As", "As", "As", "As", "In", "In", "Mg", "In", "Mg", "Mg", "In", "In", "In", "As", "As", "As", "As", "As", "As", "Ga", "Ga", "Ga", "Ga", "Ga", "Ga", "As", "As", "As", "As", "As", "As", "In", "In", "In", "In", "In", "In", "As", "As", "As", "As", "As", "As", "Ga", "Ga", "Ga", "Ga", "Ga", "Ga", "As", "As", "As", "As", "As", "As", "In", "In", "In", "In", "In", "In", "As", "As", "As", "As", "As", "As", "Ga", "Ga", "Ga", "Ga", "Ga", "Ga", "As", "As", "As", "As", "As", "As", "In", "In", "In", "In", "In", "In", "As", "As", "As", "As", "As", "As", "Mg", "Ga", "Ga", "Ga", "Ga", "Mg", "Mg", "Mg", "As", "Mg", "Mg", "As", "As", "As", "As", "Mg", "In", "Mg", "In", "Ga", "Mg", "In", "Mg", "In", "In", "In", "In", "Mg", "Mg", "In", "In", "As", "In", "In", "In", "In", "In", "In", "In", "Mg", "Mg", "Mg", "Mg", "Mg", "Mg", "In", "In", "In", "In", "In", "In", "Mg", "Mg", "Mg", "Mg", "Mg", "Mg"], "cartesian_positions_angstrom": [[-0.308, 7.519, -16.253], [1.104, 4.773, -16.089], [-0.912, 12.996, -16.4], [-5.28, 10.275, -16.408], [-4.075, 13.083, -16.618], [0.009, 1.751, -16.382], [-2.672, 15.678, -16.378], [1.13, 10.132, -16.119], [-3.827, 7.467, -16.522], [-1.949, 4.768, -16.158], [-2.14, 10.079, -16.23], [2.7, 8.031, -14.404], [2.861, 5.418, -14.289], [-1.462, 11.65, -14.196], [-2.254, 7.354, -14.088], [-0.624, 3.312, -13.79], [-6.618, 9.325, -13.9], [-4.543, 5.563, -13.307], [0.229, 10.112, -12.975], [-4.003, 11.499, -13.895], [-2.487, 4.253, -11.958], [-6.022, 7.464, -12.11], [2.111, 8.439, -11.78], [-2.027, 8.794, -11.715], [-6.384, 11.973, -12.266], [2.029, 5.853, -10.444], [-4.629, 9.495, -11.247], [-1.97, 2.415, -10.111], [0.051, 8.387, -10.243], [-7.981, 8.334, -10.652], [-2.232, 6.332, -10.29], [-2.078, 13.874, -10.196], [-2.083, 11.024, -9.986], [0.3, 2.08, -8.834], [-0.038, 6.235, -8.677], [-4.356, 10.409, -8.746], [-4.226, 6.268, -8.593], [0.057, 10.416, -8.497], [-4.229, 14.583, -8.716], [0.054, 12.561, -7.177], [-4.185, 8.409, -7.317], [-4.206, 12.45, -7.348], [-0.012, 0.089, -7.332], [0.059, 4.079, -7.332], [-0.02, 8.279, -7.158], [-2.106, 12.465, -5.941], [-6.252, 8.316, -5.926], [2.083, 4.166, -5.919], [2.099, 8.306, -5.912], [-1.998, 4.148, -5.915], [-2.131, 8.308, -5.903], [-2.077, 10.385, -4.323], [-2.077, 14.54, -4.323], [-6.231, 10.385, -4.323], [2.077, 6.231, -4.323], [2.077, 10.385, -4.323], [-2.077, 6.231, -4.323], [0.0, 10.385, -2.726], [-4.154, 6.231, -2.726], [-4.154, 10.385, -2.726], [-4.154, 14.54, -2.726], [0.0, 2.077, -2.726], [0.0, 6.231, -2.726], [0.0, 12.462, -1.363], [-4.154, 8.308, -1.363], [-4.154, 12.462, -1.363], [0.0, 0.0, -1.363], [0.0, 4.154, -1.363], [0.0, 8.308, -1.363], [-2.077, 12.462, 0.0], [-6.231, 8.308, 0.0], [2.077, 4.154, 0.0], [2.077, 8.308, 0.0], [-2.077, 4.154, 0.0], [-2.077, 8.308, 0.0], [-2.077, 10.385, 1.597], [-2.077, 14.54, 1.597], [-6.231, 10.385, 1.597], [2.077, 6.231, 1.597], [2.077, 10.385, 1.597], [-2.077, 6.231, 1.597], [0.0, 10.385, 3.195], [-4.154, 6.231, 3.195], [-4.154, 10.385, 3.195], [-4.154, 14.54, 3.195], [0.0, 2.077, 3.195], [0.0, 6.231, 3.195], [0.0, 12.462, 4.557], [-4.154, 8.308, 4.557], [-4.154, 12.462, 4.557], [0.0, 0.0, 4.557], [0.0, 4.154, 4.557], [0.0, 8.308, 4.557], [-2.066, 12.563, 5.908], [-6.232, 8.411, 5.914], [2.066, 4.159, 5.954], [2.072, 8.279, 5.916], [-2.074, 4.037, 5.903], [-2.076, 8.228, 5.913], [-2.061, 10.423, 7.346], [-2.1, 6.059, 7.498], [-6.138, 6.37, 7.51], [-2.07, 1.985, 7.58], [1.992, 6.238, 7.566], [-6.18, 10.436, 7.63], [-0.059, 10.264, 9.09], [-4.121, 6.389, 9.176], [-4.009, 10.413, 9.149], [-4.102, 14.522, 9.126], [-0.108, 6.249, 9.275], [0.004, 1.992, 9.217], [-2.108, 8.384, 9.674], [-0.472, 12.467, 10.2], [-3.069, 12.478, 10.325], [-0.358, 4.068, 10.535], [-8.167, 8.224, 10.607], [2.323, 5.491, 10.9], [0.598, 9.843, 11.658], [-4.536, 9.803, 11.695], [-2.609, 4.292, 11.848], [-3.9, 6.648, 12.034], [-0.35, 6.649, 12.172], [2.264, 7.83, 12.153], [-6.303, 7.909, 12.228], [-2.038, 8.723, 12.261], [-4.338, 12.312, 12.583], [-1.763, 11.404, 13.028], [0.86, 4.017, 13.017], [-4.064, 14.813, 13.605], [0.514, 1.358, 13.833], [0.944, 11.304, 14.004], [1.66, 8.674, 14.684], [-2.935, 8.6, 14.889], [-4.058, 11.682, 15.303], [-1.124, 11.331, 15.999], [-0.12, 5.709, 15.237], [-3.37, 5.598, 15.439], [-2.377, 14.267, 16.068], [-5.439, 8.811, 16.239], [-1.568, 3.168, 16.235], [2.773, 5.998, 16.31], [1.476, 3.238, 16.381], [-0.582, 8.431, 16.173], [-0.101, 0.409, 16.532], [-0.168, 4.169, 18.926], [1.289, 6.877, 18.922], [-3.747, 9.709, 18.655], [2.441, 9.752, 18.929], [-2.282, 12.385, 18.655], [-4.779, 6.814, 18.534], [-1.724, 6.749, 18.001], [-0.621, 9.649, 18.595], [-5.344, 12.422, 18.936], [-3.35, 4.147, 18.688], [-3.824, 15.13, 18.938], [-6.862, 9.724, 19.037], [-1.954, 5.068, 21.367], [-0.68, 7.873, 21.182], [-5.398, 10.615, 21.541], [0.687, 10.739, 21.398], [-4.104, 13.522, 21.578], [-6.766, 7.927, 21.627], [-3.713, 7.899, 21.213], [-2.341, 10.626, 21.362], [1.185, 5.072, 21.598], [-5.189, 5.17, 21.233], [2.52, 7.935, 21.543], [-0.25, 2.377, 21.574]]}}], "notes_on_the_results": {"notes": ["at electron barriers under 0.17 eV the Fermi level is inside r²SCAN's own conduction band, whose electrons may hold the barrier up", "in all of its cells the two crystals have mixed, so the interface isn't abrupt: the barrier there is that of the mixed layer found, and not of the contact's own crystal and face, and the interface energy includes the heat of that reaction, as far as this thin cell and short search let it go", "the search could add or remove atoms at the chemical potentials given, as if from a reservoir, and the interface energy includes what that gained; had the two crystals been their only source, with pure elements left over or the alloy's proportions shifted, the same cells would give 0.42 J/m², or less if those elements reacted in turn", "along (001) this ordered alloy is a stack of pure planes, and the search tried only three of each face's four endings, so which parent compound's layer meets the contact, and a surplus of up to a plane, may come from that limit or from only a slight preference", "the calculated gap is 0.2 to 0.4 eV narrower than the measured one"]}, "run_times": ["structure search with the learned potential PET-MAD, 8 runs (126 to 175 atoms): 384 to 687 s each on 16 vCPUs (AMD EPYC, Intel Xeon).", "r²SCAN relaxation in our DFT code, 4 runs (142 to 175 atoms): 207 to 399 s each on 16 vCPUs (AMD EPYC, Intel Xeon).", "r²SCAN single point in our DFT code (142 atoms): 430 s on 60 vCPUs (AMD EPYC).", "r²SCAN single point in our DFT code, 3 runs (149 to 175 atoms): 248 to 270 s each on 60 vCPUs (AMD EPYC)."]}